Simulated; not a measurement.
{"formula": "Ba6SbB3S12", "space_group": "P2_1/c", "property": "relaxed structure and ground state", "method": {"name": "RPBE", "program": "dft", "in_general": "The crystal is relaxed with density functional theory in a plane-wave PAW code, using RPBE, a GGA functional, with spin. DFT starts from a learned potential's guess (PET-MAD or PET-OMat) where that lies near the starting structure, and from the starting structure too where the guess goes far. A few collinear magnetic orders are tried wherever a moment survives, and the relaxation keeps the starting symmetry unless such an order lowers it. All this is at 0 K, for perfectly ordered crystals, without zero-point energy, spin–orbit coupling, a Hubbard U or long-range dispersion forces."}, "values": {"volume_Å3_per_atom": 28.25, "density_g_per_cm3": 3.64, "formation_energy_eV_per_atom": -1.372, "band_gap_eV": 2.68, "least_direct_gap_eV": 2.71, "magnetic_order": "none"}, "structure": {"cell": {"a": 13.369, "b": 21.617, "c": 8.819, "beta": 102.77}, "sites": [["Ba", "4e", 0.0128, 0.1541, 0.3541], ["Ba", "4e", 0.1048, 0.6316, 0.6671], ["Ba", "4e", 0.2615, 0.0804, 0.0545], ["Ba", "4e", 0.264, 0.0071, 0.5572], ["Ba", "4e", 0.3704, 0.6398, 0.4111], ["Ba", "4e", 0.4997, 0.6634, 0.9612], ["Sb", "4e", 0.2531, 0.2409, 0.2266], ["B", "4e", 0.0565, 0.008, 0.7652], ["B", "4e", 0.2473, 0.7219, 0.0259], ["B", "4e", 0.4757, 0.5276, 0.7362], ["S", "4e", 0.0776, 0.0139, 0.2477], ["S", "4e", 0.0942, 0.0848, 0.7076], ["S", "4e", 0.0972, 0.2041, 0.0372], ["S", "4e", 0.1635, 0.7242, 0.3992], ["S", "4e", 0.1586, 0.5474, 0.3468], ["S", "4e", 0.2127, 0.6398, 0.0282], ["S", "4e", 0.2594, 0.1463, 0.3946], ["S", "4e", 0.3447, 0.5541, 0.735], ["S", "4e", 0.37, 0.7518, 0.6482], ["S", "4e", 0.3904, 0.2066, 0.1], ["S", "4e", 0.4318, 0.4165, 0.3099], ["S", "4e", 0.4869, 0.5523, 0.2095]], "relaxed_in": "RPBE", "starting_structure": "a measured one from the Crystallography Open Database", "before_relaxation": {"space_group": "P2_1/c", "cell": {"a": 12.925, "b": 21.139, "c": 8.419, "beta": 101.74}, "sites": [["Ba", "4e", 0.0126, 0.159, 0.3737], ["Ba", "4e", 0.1091, 0.6313, 0.6559], ["Ba", "4e", 0.2638, 0.0829, 0.0563], ["Ba", "4e", 0.2687, 0.0124, 0.5466], ["Ba", "4e", 0.3694, 0.6373, 0.403], ["Ba", "4e", 0.4865, 0.667, 0.9672], ["Sb", "4e", 0.2602, 0.2471, 0.2368], ["B", "4e", 0.0562, 0.0051, 0.7679], ["B", "4e", 0.2359, 0.7206, 0.0245], ["B", "4e", 0.4715, 0.5309, 0.734], ["S", "4e", 0.0785, 0.0196, 0.2357], ["S", "4e", 0.0914, 0.0843, 0.7092], ["S", "4e", 0.1116, 0.2049, 0.0375], ["S", "4e", 0.1332, 0.7378, 0.3924], ["S", "4e", 0.1647, 0.5492, 0.3426], ["S", "4e", 0.2311, 0.6351, 0.0287], ["S", "4e", 0.2633, 0.1532, 0.4149], ["S", "4e", 0.3364, 0.5559, 0.7263], ["S", "4e", 0.3461, 0.7396, 0.6566], ["S", "4e", 0.4083, 0.2063, 0.1268], ["S", "4e", 0.4335, 0.4127, 0.3144], ["S", "4e", 0.4939, 0.5497, 0.2012]]}}, "measured": ["The calculation began from the structure of COD 4342932 (Li et al., Inorganic Chemistry, 2015, doi:10.1021/acs.inorgchem.5b00189)."], "notes_on_the_results": {"notes": ["Relaxed Ba₆SbB₃S₁₂: space group P2_1/c, 88 atoms in the primitive cell, 28.25 Å³ per atom, 3.64 g/cm³", "Neighbours: Ba1 and Ba2 have 8 S at 3.20 to 3.72 Å [more S from 4.43 Å]. Ba3 has 9 S at 3.20 to 3.59 Å. Ba4 has 8 S at 3.24 to 3.51 Å. Ba5 has 9 S at 3.20 to 3.56 Å. Ba6 has 9 S (7 at 3.21 to 3.49 and 2 at 3.94 to 4.04 Å). Sb has 3 S (1 at 2.46, 1 at 2.49 and 1 at 2.52 Å) [SbS₃ trigonal pyramid]. B1, B2 and B3 have 3 S at 1.82 to 1.84 Å. S1, S2, S4, S6, S9, S11 and S12 have 1 B at 1.82 to 1.84 Å and 4 Ba at 3.20 to 3.72 Å. S3 and S7 have 1 Sb at 2.49 to 2.52 Å and 4 Ba at 3.21 to 3.53 Å. S5 and S8 have 1 B at 1.84 Å and 5 Ba at 3.38 to 3.57 Å. S10 has 1 Sb at 2.46 Å and 4 Ba at 3.20 to 3.94 Å. The shortest Ba–B distance is 3.52 Å and Ba–Sb 3.80 Å.", "DFT ends in this structure from a learned potential's guess, which lay near the starting structure.", "Formation energy: −1.372 eV per atom, from bcc Ba (space group Im-3m), rhombohedral Sb (space group R-3m), α-rhombohedral B (space group R-3m) and orthorhombic S₈ (space group Fddd).", "Magnetism: no moments survive from a start with parallel spins.", "Band gap (RPBE): 2.68 eV, indirect, from a point near k = (0.27, 0, −0.27) to a point near k = (0.16, 0, 0.34). At their nearest, the two edges' k-points lie 0.22 Å⁻¹ apart. The least direct gap is 2.71 eV, at a point near k = (0, 0, 0.33). Here k is in the reciprocal axes of the conventional cell."]}, "run_times": {"this_calculation": ["The learned potential PET-MAD, first guess at the structure, which DFT may not use (88 atoms): 20 s on 4 vCPUs (AMD EPYC).", "RPBE single point, 2 runs (88 atoms): 33 s (24 k-points) and 39 s (6 k-points, spin-polarised) on 16 vCPUs.", "RPBE relaxation (88 atoms, 6 k-points, 8 steps): 40 s on 16 vCPUs (AMD EPYC).", "RPBE single point with band energies, 3 runs (88 atoms, 6 k-points): from 49 s (bands at 22 k-points) to 2.4 min (bands at 48 k-points) on 16 vCPUs, summing to 5.3 min.", "Together these used 1.9 vCPU-hours."]}}